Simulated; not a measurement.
{"formula": "Zr3Pd", "space_group": "Cmcm", "property": "electric field gradients and quadrupole couplings", "method": {"name": "r²SCAN", "program": "our DFT code", "known_error": "In our tests on 74 crystals, 83 quadrupole couplings of various elements lay typically 10% from the measured ones, and within 25% four times in five, though small ones can be far off."}, "notes": ["The gradients are for atoms at rest. Vzz is the tensor's principal value of largest size. A coupling is the size of eQVzz/h, for the isotope's tabulated quadrupole moment Q (Stone, IAEA, INDC(NDS)-0833, 2021). A site's number counts its element's sites in the structure's order.", "The gradient at Pd is what is left of large parts that cancel. In our repeats of gradients over 0.3 × 10²¹ V/m² that passed our other checks, our DFT code's and VASP's sizes differed by over a quarter at 3 of 36 sites of Pd and 12 of 55 of Pt."], "caution": "Some of these results are doubtful; see the notes after them.", "values": {"sites": {"Zr1": {"Vzz_1e21_V_per_m2": 1.12, "asymmetry": 0.24, "isotope": "91Zr", "quadrupole_coupling_size_MHz": 4.77, "highest_NQR_line_MHz": 1.42}, "Zr2": {"Vzz_1e21_V_per_m2": -3.63, "asymmetry": 0.7, "isotope": "91Zr", "quadrupole_coupling_size_MHz": 15.4, "highest_NQR_line_MHz": 4.29}, "Pd": {"Vzz_1e21_V_per_m2": 12.2, "asymmetry": 0.02, "Vzz_axis": "along a", "isotope": "105Pd", "quadrupole_coupling_size_MHz": 195, "highest_NQR_line_MHz": 58.4}}}, "structure": {"cell": {"a": 3.273, "b": 10.89, "c": 9.508}, "sites": [["Zr", "4c", 0, 0.0717, 0.25], ["Zr", "8f", 0, 0.3686, 0.0428], ["Pd", "4c", 0, 0.7775, 0.25]], "relaxed_in": "r²SCAN", "starting_structure": "a calculated one from the Alexandria database"}, "ground_state": {"method": "r²SCAN", "program": "our DFT code", "energy_above_hull_meV_per_atom": 25, "magnetic_order": "none"}, "notes_on_the_results": {"notes": ["By Löwdin's projections, Pd's d orbitals hold 9.17 electrons, and dxy + dx²−y² − (dxz + dyz)/2 − dz² is −0.05, with z along the axis of Vzz. These counts move charge from anions to cations, so they compare only between sites with like neighbours, and to about 0.03 electron. A positive imbalance makes Vzz more positive, but uneven p orbitals, which aren't counted, often outweigh it.", "At Zr1 and Zr2, a coarser mesh of k-points may change the gradient by up to a quarter, or by 0.04 × 10²¹ V/m² where it is small.", "The remaining notes are on the crystal's structure and ground state.", "Learned potentials relaxed some other structures of this formula and put them higher, and DFT didn't calculate them, so one may still be lower."]}, "run_times": {"this_property": ["Our DFT code, r²SCAN single point with electric field gradients, 2 runs (8 atoms): 10 s (1,176 k-points) and 15 s (2,520 k-points) on 16 vCPUs (AMD EPYC).", "Our DFT code, r²SCAN single point (8 atoms, 576 k-points): 26 s on 4 vCPUs (AMD EPYC).", "Together these used 8.4 vCPU-minutes."]}}